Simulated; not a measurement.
{"formula": "NbOF3", "space_group": "Cmcm", "property": "point defect", "of": {"defect": "interstitial H"}, "method": {"name": "DD-RSH-CAM supercell at one k-point, with the atoms held where r²SCAN+rVV10 left them after a search in PBEsol, and corrected for its size", "program": "VASP 6.6.1, with our DFT code for the band gap and the permittivities, and pydefect 0.10.1 for the correction", "known_error": "Hydrogen's levels were 0.13 eV from measured ones on average in eight semiconductors, though in wide gaps it came out deep where a shallow state is also seen."}, "notes": ["Charges from +1 to −1 were calculated, in a supercell of 80 atoms whose images lie 11.1 Å apart. There, at one mean-value k-point, away from Γ, VASP relaxed twelve defect structures with PBEsol, and then, with r²SCAN+rVV10, the best at each charge that the defect held. A relaxation stops, often at its first step in the second functional, once it is predicted to gain under 4 meV more in the first or 8 meV in the second, and that gain is counted. One that runs out of steps may have up to 50 meV left. The size correction (after Kumagai and Oba) uses a static permittivity of 5 to 161 by axis.", "Only its likeliest places were calculated, so a lower one may have been missed. Only the nearest neighbours are listed, so longer bonds may be left out.", "A shallow level's depth isn't the hybrid's own, since the model takes its mass and permittivity from the study in r²SCAN.", "The remaining notes are on the crystal's structure and ground state.", "In a wide-gap oxide of Ti, V, Nb, Ta, Mo or W, the gap in r²SCAN+rVV10 is typically 0 to 15% below the measured edge of absorption, by our tests."], "caution": "Some of these results are doubtful; see the notes after them.", "values": {"host_band_gap_eV": 5.86, "stable_charges": [1, 0], "transition_levels": [{"charges": "+1/0", "above_valence_band_eV": 5.84, "below_conduction_band_eV": 0.01, "kind": "shallow donor"}]}, "structure": {"cell": {"a": 8.184, "b": 5.575, "c": 5.615}, "sites": [["Nb", "4c", 0, 0.2236, 0.25], ["O", "4a", 0, 0, 0], ["F", "4b", 0, 0.5, 0], ["F", "8g", 0.224, 0.2902, 0.25]], "relaxed_in": "r²SCAN+rVV10", "starting_structure": "a calculated one from the Open Quantum Materials Database"}, "ground_state": {"method": "r²SCAN+rVV10", "program": "our DFT code", "energy_above_hull_meV_per_atom": 0, "magnetic_order": "none"}, "notes_on_the_results": {"notes": ["VASP then ran DD-RSH-CAM on two of the defect's structures and on the perfect cell, with the atoms held. Those are the states that were stable in r²SCAN or might become so, and the hybrid hasn't tested any other charge. The valence-band top is the perfect cell's highest level, moved by r²SCAN's step from its k-point to the true top, and the gap of 5.9 eV is DD-RSH-CAM's by our DFT code. DD-RSH-CAM's share of exact exchange falls from 100% at short range to 29% at long range, which is the inverse of the crystal's electronic permittivity, and is half way between at 0.4 Å. Where a band edge is made of d levels whose shell isn't full, DD-RSH-CAM's gap can be far too wide: by 1 to 3 eV in the monoxides from MnO to NiO (Liu et al., 2020, J. Phys.: Condens. Matter 32, 015502). In our tests it is 0.7 eV too wide in TiO₂, whose shell is empty, and in LiCoO₂, whose cobalt has no moment, it is 6.5 eV where HSE06 gives 4.2.", "As the Fermi level rises through the gap, the defect's charge goes from +1 to 0. (+1/0) is shallow: no deeper state of its electron was found, and a hydrogen-like model with a calculated band mass of 0.62 free-electron masses binds it by roughly 0.011 eV. No negative state was found to be stable in the gap.", "Counting from the valence-band top, the study from r²SCAN+rVV10's energies, in HSE06's gap of 4.0 eV, has (+1/0) shallow, about 0.011 eV from the conduction-band bottom by a hydrogen-like model.", "At a charge of +1, it has 2 F at 1.15 Å.", "In DD-RSH-CAM some of the charge is in a band at a charge of 0, so that state is left out.", "At a charge of +1, DD-RSH-CAM leaves a force of 1.1 eV/Å, net of any in the perfect cell, on an atom, so that state might gain up to some tenths of an eV by relaxing.", "These further numbers aren't settled. A state at a charge of 0 isn't counted, since some of the charge is in a band. If it is counted, then by DD-RSH-CAM's own states, at +1 and 0, (+1/0) lies 0.40 eV below the conduction-band bottom. The energy of so spread an electron depends on the cell. At its one k-point, the perfect crystal's lowest empty level lies 0.06 eV above the conduction-band bottom, and the electron gains up to 0.51 eV by exchange with itself."]}, "run_times": {"this_property": ["Our DFT code, r²SCAN DFPT permittivity and Born charges with their ground state (10 atoms, 72 k-points, further k-points of its own for the field's response): 26 s on 16 vCPUs (AMD EPYC).", "Our DFT code, RPA@r²SCAN dielectric matrix at one q-point with its ground state (10 atoms, 4 k-points, 1,150 empty bands, 150 eV screening cutoff): 10 s on 16 vCPUs (AMD EPYC).", "Our DFT code, DD-RSH-CAM single point (10 atoms, 48 k-points): 18 s on 16 vCPUs (AMD EPYC).", "Our DFT code, r²SCAN single point, 2 runs (10 atoms): 5 s (72 k-points) and 8 s (300 k-points) on 4 vCPUs (AMD EPYC).", "Our DFT code, r²SCAN single point with band energies, 2 runs (10 atoms, 72 k-points): 7 s (bands at 4 k-points) and 9 s (bands at 92 k-points) on 4 vCPUs (AMD EPYC).", "Our DFT code, HSE06 single point (10 atoms, 48 k-points): 16 s on 16 vCPUs (AMD EPYC).", "Our DFT code, r²SCAN single point with band energies (10 atoms, 180 k-points, bands at 4 k-points): 6 s on 4 vCPUs (AMD EPYC).", "Our DFT code, r²SCAN DFPT Γ-point phonons, permittivity and Born charges with their ground state (10 atoms, 72 k-points, further k-points of its own for the field's response): 31 s on 16 vCPUs (AMD EPYC).", "pydefect, finite-size charge corrections, 15 runs: 2 to 4 s each on 4 vCPUs, summing to 33 s.", "Its runs, timed or not, include those on the perfect crystal, and the semilocal search for the defect's structures."]}}